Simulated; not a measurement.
{"formula": "NiTiO3", "space_group": "R-3", "property": "relaxed structure and ground state", "method": {"name": "HSEsol", "program": "dft", "in_general": "The crystal is relaxed with density functional theory in a plane-wave PAW code, using HSEsol, a hybrid of PBEsol with a quarter of exact exchange at short range, with spin. DFT starts from a learned potential's guess (PET-MAD or PET-OMat) where that lies near the starting structure, and from the starting structure too where the guess goes far. A few collinear magnetic orders are tried wherever a moment survives, and the relaxation keeps the starting symmetry unless such an order lowers it. All this is at 0 K, for perfectly ordered crystals, without zero-point energy, spin–orbit coupling, a Hubbard U or long-range dispersion forces. Here r²SCAN relaxes each crystal first and searches its magnetic orders. HSEsol then relaxes it again on a coarser k-mesh, and its energy is corrected to the usual mesh by the change that r²SCAN shows between the two. In HSE06, where we tested it, that leaves an error of about 2 meV per atom in an insulator, and up to 20 in a metal. Where both functionals give a crystal no moments and a gap of over 0.15 eV, and r²SCAN shows that the coarser mesh displaces its structure, that is corrected in the same way.", "caveats": ["Elemental Ni's magnetic order and energy are in doubt, since its d orbitals have several states. In our tests in HSE06, a ferromagnet of lower symmetry lay 0.05 eV per atom below the cubic one that was compared.", "HSEsol keeps HSE06's screening length, which HSE06's authors chose partly by its agreement with 13 solids' measured band gaps, and this crystal may have been among them."]}, "notes": ["Elemental Ni's magnetic order and energy are in doubt, since its d orbitals have several states. In our tests in HSE06, a ferromagnet of lower symmetry lay 0.05 eV per atom below the cubic one that was compared."], "values": {"volume_Å3_per_atom": 9.75, "density_g_per_cm3": 5.26, "formation_energy_eV_per_atom": -2.581, "band_gap_eV": 4.24, "least_direct_gap_eV": 4.24, "magnetic_order": "antiferromagnetic", "net_spin_moment_μB_per_formula_unit": 0.0, "largest_atomic_spin_moment_μB": 1.69}, "structure": {"cell": {"a": 4.981, "c": 13.615}, "sites": [["Ni", "6c", 0, 0, 0.1501], ["Ti", "6c", 0, 0, 0.3559], ["O", "18f", 0.0155, 0.7013, 0.2533]], "relaxed_in": "HSEsol", "starting_structure": "a measured one from the Crystallography Open Database", "before_relaxation": {"space_group": "R-3", "cell": {"a": 5.032, "c": 13.792}, "sites": [["Ni", "6c", 0, 0, 0.1494], ["Ti", "6c", 0, 0, 0.3555], ["O", "18f", 0.0178, 0.7027, 0.2545]]}}, "measured": ["Measured at an unlisted temperature: a = 5.032 Å and c = 13.792 Å (Liferovich and Mitchell, Physics and Chemistry of Minerals, 2005; COD 9007389). The relaxed volume is 3.3% smaller. In the measured cell, the relaxed fractional coordinates put every atom within 0.02 Å of its measured place."], "notes_on_the_results": {"notes": ["Relaxed NiTiO₃: space group R-3, 10 atoms in the primitive cell, 9.75 Å³ per atom, 5.26 g/cm³", "Neighbours: Ni has 6 O (3 at 2.03 and 3 at 2.08 Å) [NiO₆ octahedron, angles 79 to 100°]. Ti has 6 O (3 at 1.85 and 3 at 2.07 Å) [TiO₆ octahedron, uneven bonds, angles 79 to 103°]. O has 2 Ti at 1.85 and 2.07 Å and 2 Ni at 2.03 and 2.08 Å. The shortest Ni–Ti distance is 2.80 Å, Ni–Ni 2.91 Å and Ti–Ti 2.94 Å.", "Formation energy: −2.581 eV per atom, from ferromagnetic fcc Ni (space group Fm-3m), ω-Ti (space group P6/mmm, ferrimagnetic in the lowest state that our search found in HSEsol, unlike the real metal; HSEsol puts this form 27 meV per atom lower than hcp Ti) and O₂ molecules.", "Magnetism: antiferromagnetic, with no net moment. Spins are parallel out to 2.91 Å, and opposed in all of the Ni–Ni pairs at 4.09 Å and in none at 4.98 Å. The spins form alternating (001) layers, 4.5 Å apart. The moments within atomic spheres, whose radii are about 0.4 of each atom's shortest bond and so grow with it, are Ni ±1.69, Ti ±0.03, O ±0.06 μB. r²SCAN searched the magnetic orders from nine collinear starts, and its best with opposed spins was then relaxed in HSEsol, as were parallel spins. In HSEsol it lies 2.6 meV per Ni below them. In r²SCAN itself, the best order with opposed spins lies 4.8 meV per Ni below parallel spins.", "r²SCAN had relaxed the crystal to 10.00 Å³ per atom.", "Band gap (HSEsol): 4.24 eV, direct. That is in the zone of the magnetic cell, which is twice as large as the crystal's primitive cell and folds its bands. On this structure r²SCAN's gap is 2.39 eV, and its least direct gap is 2.47 eV."]}, "run_times": {"this_calculation": ["r²SCAN single point, 13 runs: from 4 s (10 atoms, 4×4×4 k-mesh, light settings) to 40 s (10 atoms, 432 k-points, spin-polarised) on 4 vCPUs (Intel Xeon), summing to 4.0 min.", "r²SCAN single point, 4 runs (spin-polarised): from 10 s (10 atoms, 432 k-points) to 15 s (20 atoms, 256 k-points) on 16 vCPUs, summing to 50 s.", "r²SCAN relaxation (10 atoms, 98 k-points, spin-polarised, 6 steps): 25 s on 16 vCPUs (Intel Xeon).", "HSEsol single point, 4 runs (spin-polarised): from 71 s (10 atoms, 4×4×4 k-mesh) to 4.7 min (20 atoms, 32 k-points) on 16 vCPUs (Intel Xeon), summing to 10 min.", "PBEsol+U single point, 2 runs (spin-polarised): 7 s (10 atoms, 3×3×3 k-mesh) and 8 s (20 atoms, 16 k-points) on 4 vCPUs (Intel Xeon).", "HSEsol relaxation, 2 runs (spin-polarised, 6 steps): 1.9 min (10 atoms, 4×4×4 k-mesh) and 7.7 min (20 atoms, 32 k-points) on 16 vCPUs (Intel Xeon).", "r²SCAN single point with band energies, 3 runs (20 atoms, 242 k-points, spin-polarised): from 16 s (bands at 26 k-points) to 22 s (bands at 69 k-points) on 16 vCPUs (Intel Xeon), summing to 57 s.", "HSEsol single point with band energies (20 atoms, 49 k-points, bands at 3 k-points, spin-polarised): 2.1 min on 16 vCPUs (Intel Xeon).", "Together these used 6.7 vCPU-hours."]}}